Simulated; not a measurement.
{"formula": "Sr3Cu4Zn7", "space_group": "C2/m", "property": "relaxed structure and formation energy", "method": {"name": "r²SCAN", "program": "dft", "known_error": "On alloys and other crystals with few anions or none in our tests, it missed measured formation enthalpies by 0.05 eV per atom and volumes by 1.5% on average. Its competing phases and elements may have used any of our builds. Put on one zero, their energies agreed within 0.13 meV per atom in nine of ten, but about one magnetic run in fifty ended in another state."}, "notes": ["The hull is built from a list of measured and predicted phases of these elements, in the same method. Most of those were relaxed by a learned potential and then loosely by DFT, which in a few left the potential's cell as it was.", "In our tests the cohesive energies of 22 transition metals missed by 0.4 eV per atom on average, and a compound carries its elements' errors in proportion.", "The states at the Fermi level are averaged over about 0.1 eV.", "A label such as Sr1 counts that element's sites, in the structure's order.", "The formation energy is relative to fcc Sr (ferromagnetic in r²SCAN, unlike the real metal; the moments lower that metal by about 8 meV per Sr atom), fcc Cu and hcp Zn.", "Our list of phases has no other structure of this formula, so none was compared."], "caution": "Some of these results are doubtful; see the notes after them.", "structure": {"cell": {"a": 15.881, "b": 4.279, "c": 10.346, "beta": 128.21}, "sites": [["Sr", "2a", 0, 0, 0], ["Sr", "4i", 0.3009, 0, 0.3055], ["Cu", "4i", 0.105, 0, 0.815], ["Cu", "4i", 0.3042, 0, 0.5973], ["Zn", "2c", 0, 0, 0.5], ["Zn", "4i", 0.1074, 0, 0.3883], ["Zn", "4i", 0.3064, 0, 1.0064], ["Zn", "4i", 0.4993, 0, 0.2641]], "relaxed_in": "r²SCAN", "before_relaxation": {"source": "a calculated one from the Alexandria database", "space_group": "C2/m", "cell": {"a": 15.985, "b": 4.357, "c": 9.583, "beta": 124.59}, "sites": [["Sr", "2a", 0, 0, 0], ["Sr", "4i", 0.3024, 0, 0.3051], ["Cu", "4i", 0.1186, 0, 0.8306], ["Cu", "4i", 0.3368, 0, 0.6959], ["Zn", "2c", 0, 0, 0.5], ["Zn", "4i", 0.1331, 0, 0.4073], ["Zn", "4i", 0.3232, 0, 0.9842], ["Zn", "4i", 0.499, 0, 0.2901]]}}, "values": {"formation_energy_eV_per_atom": -0.161, "energy_above_hull_meV_per_atom": 49, "cohesive_energy_eV_per_atom": 2.39, "band_gap_eV": 0.0, "states_at_fermi_level_per_eV_per_atom": 0.51, "unenhanced_sommerfeld_coefficient_mJ_per_K2_per_mol_of_atoms": 1.2, "density_g_per_cm3": 5.86, "volume_Å3_per_atom": 19.73, "magnetic_order": "none", "dimensions_of_bonding": 3, "is_polar": false, "nearest_neighbours_Å": {"Cu–Zn": 2.47, "Sr–Cu": 2.99}, "neighbours": {"Sr1": "6 Cu (2 at 3.22 and 4 at 3.95 Å), 10 Zn (2 at 3.25, 4 at 3.48 and 4 at 3.78 Å) and 2 Sr at 3.76 Å", "Sr2": "5 Cu (1 at 2.99, 2 at 3.23 and 2 at 3.27 Å), 10 Zn at 3.15 to 3.66 Å and 1 Sr at 3.76 Å", "Cu1": "7 Zn at 2.51 to 2.65 Å and 3 Sr (1 at 3.22 and 2 at 3.27 Å)", "Cu2": "4 Zn (1 at 2.47, 1 at 2.50 and 2 at 2.51 Å), 2 Cu at 2.70 Å and 5 Sr (1 at 2.99, 2 at 3.23 and 2 at 3.95 Å)", "Zn1": "2 Cu at 2.58 Å, 6 Zn (2 at 2.59 and 4 at 3.24 Å) and 4 Sr at 3.28 Å", "Zn2": "4 Cu (1 at 2.47, 2 at 2.51 and 1 at 2.65 Å), 3 Zn (2 at 2.54 and 1 at 2.59 Å) and 3 Sr (1 at 3.25 and 2 at 3.32 Å)", "Zn3": "3 Cu (1 at 2.51 and 2 at 2.60 Å), 3 Zn (1 at 2.53 and 2 at 2.74 Å) and 5 Sr (1 at 3.15, 2 at 3.33 and 2 at 3.78 Å)", "Zn4": "3 Cu (1 at 2.50 and 2 at 2.51 Å), 5 Zn (1 at 2.53, 2 at 2.54 and 2 at 3.24 Å) and 4 Sr (1 at 3.43, 2 at 3.48 and 1 at 3.52 Å)"}, "lowest_mixture_of_other_formulas": [{"formula": "SrCu2Zn3", "space_group": "Cmcm", "share_of_atoms": 0.643, "formation_energy_eV_per_atom": -0.209, "structure_is_from": "Alexandria"}, {"formula": "SrZn2", "space_group": "Imma", "share_of_atoms": 0.214, "formation_energy_eV_per_atom": -0.246, "structure_is_from": "the Materials Project"}, {"formula": "SrCu2Zn", "space_group": "R-3m", "share_of_atoms": 0.143, "formation_energy_eV_per_atom": -0.161, "structure_is_from": "OQMD"}], "energy_above_that_mixture_meV_per_atom": 49}, "notes_on_the_results": {"notes": ["DFT reaches this structure both by itself and after a learned potential has taken the relaxation's first steps. No distortion of lower symmetry was looked for, except any that an order of spins or orbitals brings, so the crystal may be unstable against one.", "The crystal's relaxation moved far from the starting structure.", "No lower state came from starting with parallel spins."]}, "run_times": {"relaxation_and_ground_state": ["The learned potential PET-MAD, first guess at the structure, which DFT may not use (14 atoms): 19 s on 4 vCPUs (AMD EPYC).", "r²SCAN single point, 3 runs (14 atoms): from 25 s (135 k-points, light settings) to 59 s (40 k-points, spin-polarised) on 4 vCPUs (Intel Xeon), summing to 2.0 min.", "r²SCAN single point, 3 runs (14 atoms): from 8 s (135 k-points, spin-polarised, light settings) to 33 s (375 k-points) on 16 vCPUs, summing to 55 s.", "r²SCAN relaxation, 4 runs (14 atoms): from 10 s (60 k-points, 3 steps) to 76 s (375 k-points, 5 steps) on 16 vCPUs, summing to 2.1 min.", "r²SCAN single point with band energies (14 atoms, 160 k-points, bands at 241 k-points): 12 s on 16 vCPUs (AMD EPYC).", "Together these used 60 vCPU-minutes."]}}